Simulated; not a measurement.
{"formula": "Zr3O3N2", "space_group": "Cm", "property": "Pockels effect", "method": {"name": "r²SCAN perturbation theory for χ⁽²⁾, the Raman tensors, the Born charges and the vibrations at Γ, in a clamped cell at 0 K and at low optical frequency", "program": "The DFT code, with our own scripts for combining those by Veithen, Gonze and Ghosez's formula", "known_error": "In our tests on ten bulk crystals with gaps over 1.5 eV in r²SCAN, a main entry was typically 16% from the measured one and 0.6 to 1.3 times it, but three or four times off against films of AlN and GaN, and other entries were rougher."}, "notes": ["r is in Voigt's notation, with x, y and z along a, b and c. Symmetry gives the entries that aren't listed, and all change sign in the inverted crystal.", "Each largest value is over all polarisations of the light and directions of the field. The field's sense, which isn't given, is the one that makes r positive, and its parts' signs follow that.", "A field E changes the refractive index n by −n³rE/2.", "The electrons' and the ions' parts are given for the six largest entries only.", "The remaining notes are on the crystal's structure and ground state.", "The gap in r²SCAN is typically 20 to 30% too narrow, by our tests."], "caution": "Some of these results are doubtful; see the notes after them.", "structure": {"cell": {"a": 10.598, "b": 4.053, "c": 10.655, "beta": 90.39}, "sites": [["Zr", "2a", 0, 0, 0], ["Zr", "2a", 0.0025, 0, 0.3707], ["Zr", "2a", 0.0472, 0, 0.6823], ["Zr", "2a", 0.665, 0, 0.1903], ["Zr", "2a", 0.7147, 0, 0.4939], ["Zr", "2a", 0.7172, 0, 0.8711], ["O", "2a", 0.5504, 0, 0.0058], ["O", "2a", 0.6103, 0, 0.6866], ["O", "2a", 0.8093, 0, 0.0461], ["O", "2a", 0.8124, 0, 0.3188], ["O", "2a", 0.8975, 0, 0.8156], ["O", "2a", 0.9018, 0, 0.5502], ["N", "2a", 0.0934, 0, 0.1784], ["N", "2a", 0.153, 0, 0.8607], ["N", "2a", 0.1578, 0, 0.5159], ["N", "2a", 0.5596, 0, 0.3595]], "relaxed_in": "r²SCAN", "starting_structure": "a calculated one from the Materials Project"}, "values": {"largest_r_pm_per_V": 3.66, "largest_n3r_pm_per_V": 47.0, "largest_n3r_over_the_permittivity_along_the_field_pm_per_V": 2.77, "of_the_largest_r": {"light_polarised": "at θ = 84° from z and φ = 48° from x", "field": "at θ = 85° from z and φ = 61° from x", "electrons_part_pm_per_V": 1.21, "ions_part_pm_per_V": 2.46, "clamped_permittivity_along_the_field": 18.2, "vibrations_that_give_most": [{"frequency_cm-1": 433, "part_pm_per_V": 1.35, "kinetic_energy": "48% on N, 39% on O and 13% on Zr"}, {"frequency_cm-1": 490, "part_pm_per_V": 0.36, "kinetic_energy": "52% on N and 42% on O"}]}, "of_the_largest_n3r_over_the_permittivity": {"light_polarised": "at θ = 84° from z and φ = 57° from x", "field": "at θ = 88° from z and φ = 38° from x", "refractive_index": 2.369, "r_pm_per_V": 3.29, "electrons_part_pm_per_V": 1.13, "ions_part_pm_per_V": 2.17, "clamped_permittivity_along_the_field": 15.8, "vibrations_that_give_most": [{"frequency_cm-1": 433, "part_pm_per_V": 0.87, "kinetic_energy": "48% on N, 39% on O and 13% on Zr"}, {"frequency_cm-1": 490, "part_pm_per_V": 0.67, "kinetic_energy": "52% on N and 42% on O"}]}, "r_pm_per_V": {"r62": 3.14, "r53": -2.59, "r21": 2.08, "r31": -1.48, "r11": 1.32, "r23": 0.94, "r42": 0.71, "r51": 0.36, "r13": 0.29, "r33": -0.04}, "electrons_parts_pm_per_V": {"r62": 1.07, "r53": -0.94, "r21": 0.86, "r31": -0.85, "r11": 0.25, "r23": 0.08}, "ions_parts_pm_per_V": {"r62": 2.07, "r53": -1.65, "r21": 1.22, "r31": -0.63, "r11": 1.07, "r23": 0.86}, "refractive_indices_for_light_polarised": {"at θ = 85° from z and φ = 180° from x": 2.202, "at θ = 5° from z and φ = 0° from x": 2.324, "along b": 2.449}}, "ground_state": {"method": "r²SCAN", "program": "dft", "energy_above_hull_meV_per_atom": 3, "magnetic_order": "none"}, "notes_on_the_results": {"notes": ["The electrons' response keeps r²SCAN's own gap, which is about 3.1 eV on its k-mesh, though a mesh can miss the band edges. The cell is clamped, as above its acoustic resonances, so the part that a piezoelectric strain adds is left out.", "The product n³r is largest for about the same light and field as r.", "The k-points, the basis and the real-space grids leave an error of up to about 6% of the largest entry of χ⁽²⁾ or of the Raman tensors. That is the program's own bound, whose part from the k-points was 2 to 25 times the true error in our tests."]}, "run_times": {"this_property": ["r²SCAN DFPT Raman tensors and χ⁽²⁾ with their ground state (16 atoms, 32 k-points, 256-point k-mesh for the field's response in a reduced basis): 14 min on 16 vCPUs (AMD EPYC).", "r²SCAN DFPT Γ-point phonons, permittivity and Born charges with their ground state (16 atoms, 48 k-points, 256-point k-mesh for the field's response in a reduced basis): 19 min on 16 vCPUs (Intel Xeon).", "Together these used 8.8 vCPU-hours."]}}